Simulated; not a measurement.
{"material": "amorphous SiO₂/largely crystalline HfO₂ with an oxide layer of 50% Ag and 50% Y, at 10.9×10¹⁴ cations/cm²", "family": "thinner and thicker dipole layers between amorphous silica and largely crystalline hafnia", "design": {"dopant": "Ag", "codopant": "Y", "share": 50, "cations": 12}, "added_cations_1e14_per_cm2": {"Ag": 5.44, "Y": 5.44}, "method": "Learned potentials made this structure. NEP89 quenched the two films, and PET-MAD relaxed them, and then, with every mass set to 25 u, melted the middle of the stack at 5000 K, held it at 3200 K for 4.5 ps, cooled it to 1400 K in 9 ps and then to 100 K, and relaxed it. r²SCAN at 500 eV (PAW, Γ point, dipole correction) then relaxed it for up to 12 steps, towards 0.12 eV/Å. Atoms tagged 0 stayed where the potentials put them, and those tagged 2 moved as one body. The undoped stacks' and crystalline oxides' values were calculated beforehand in the DFT code, with the same PAW files. A threshold shift is the vacuum step of a blank, which is the same stack with a layer of HfO₂, less this stack's. The blank's layer has as many cations as this one. What HSE06 adds to the blank is taken from a blank with eight. No cell was tested for whether bonds still join the silica to the hafnia.", "check_against_measurements": "At this dose the method failed its check. With La, Al and Y, mean shifts from the blank were 0.37 V off, where predicting no shift gives 0.29, though the three came out in the measured order. From the stack with no layer, which wasn't the check's zero, they were 0.20 V off. The measured values were interpolated or scaled from other doses, and the other elements and quantities are unchecked at this one. No measured shift was compared for Ag. Measured with Y alone, in other stacks: −0.14 V for 0.1 nm of its oxide, and −0.22 V for 0.7 nm (Zheng et al., IEEE Transactions on Electron Devices, 2022).", "limits": "There is no silicon channel, gate metal or fixed charge, and the layer was put at the interface by hand. The potentials have no explicit long-range electrostatics. PET-MAD's energies favour large dipoles more than r²SCAN's do, so it probably exaggerates differences between layers. The slab's free faces can set its gap. The melt's height is fixed by an assumed volume for each oxide, which the added thickness mostly repeats.", "note": "This is one small glass. Its step scatters from glass to glass by 0.6 to 1.2 V, depending on the layer, so only the mean of many is a prediction. A state's shares are as the DFT code divides it among the atoms, and another division would give other shares.", "zero_of_the_shifts": "The blank only adds HfO₂ to HfO₂, which should shift nothing, yet its vacuum step lies 0.41 ± 0.05 V from that of the stack with no layer, for an unknown cause. So the zero of these shifts is unsure by about that much, and those from the blank were mostly more negative than the measured ones.", "threshold_shift_of_all_cells_V": {"mean": -1.019, "standard_error": 0.088, "cells": 117, "mean_from_the_stack_with_no_layer": -0.579}, "r2SCAN": {"vacuum_step_hafnia_less_silica_eV": -2.574, "slab_gap_eV": 2.483, "highest_filled_state_shares": {"Si": 0.01, "O": 0.44, "Hf": 0.01, "Y": 0.01, "Ag": 0.53}, "lowest_empty_state_shares": {"Si": 0.01, "O": 0.43, "Hf": 0.04, "Y": 0.05, "Ag": 0.46}, "threshold_shift_V": 0.96, "largest_force_left_eV_per_angstrom": 0.46, "dopants": {"Ag": {"effective_coordination_number": 2.67, "oxygen_bond_angstrom": 2.229, "share_of_its_oxygens_on_Si": 0.36, "share_of_its_oxygens_on_Hf": 0.5}, "Y": {"effective_coordination_number": 4.9, "oxygen_bond_angstrom": 2.22, "share_of_its_oxygens_on_Si": 0.46, "share_of_its_oxygens_on_Hf": 0.46}}, "Si_O_Si_bridges": 42, "oxygens_on_one_Si": 12, "O_O_bonds": 0}, "structure_from_the_learned_potentials": {"cell_angstrom": [10.5, 10.5, 30.0], "elements": "Si O Si O O Si Si O Si O O O O Si O Si O O O O Si O Si O O Si Si Si O O O O Si O O Si O O O Si O O O Si O Si O O O O O O O Si Si O O O O O O O Si Si Si O Si O O Si O O Hf Hf Hf Hf Hf O O O Hf Hf O Hf Hf O O O O O O Hf O O O O O O Hf Hf O Hf O O O O O O Hf O O O Hf O Hf O Hf Hf O O O O O Hf O Hf O O O O O Hf Hf O Hf Hf O O O O O O O O O Y Ag O O Y Y O O O Ag Ag O O O Ag Y Ag Y O O Ag O Y", "tags": "111100101001000000000101111000010101001010100010101100110001111111110011222122222111221121121212111112121112121222121121221212121221122121112122111111111111111111111111", "positions_angstrom": [[7.557, 4.94, 8.987], [3.028, 2.726, 11.922], [1.537, 9.403, 11.367], [9.654, 9.742, 14.616], [0.617, 8.298, 5.694], [5.634, 7.336, 8.374], [3.397, 4.29, 11.627], [6.863, 6.361, 8.824], [3.301, 5.917, 16.102], [8.092, 10.269, 7.77], [0.619, 5.64, 5.829], [5.167, 7.968, 9.789], [3.835, 1.949, 5.203], [0.667, 4.243, 6.659], [4.625, 6.351, 7.548], [8.202, 0.136, 6.175], [4.425, 3.103, 7.445], [7.179, 9.641, 5.364], [0.771, 4.534, 8.258], [8.822, 2.155, 8.404], [4.677, 1.736, 8.283], [6.944, 3.894, 10.055], [8.435, 2.931, 7.037], [1.764, 8.659, 9.923], [10.358, 5.498, 14.508], [1.922, 7.942, 15.979], [2.679, 1.728, 10.681], [1.352, 7.004, 6.29], [7.817, 1.752, 6.052], [5.42, 7.312, 5.202], [9.778, 3.491, 6.337], [9.778, 8.039, 9.232], [3.579, 0.453, 5.846], [6.031, 1.972, 11.6], [2.006, 3.444, 6.227], [6.112, 8.242, 11.111], [9.753, 10.49, 5.695], [1.272, 7.04, 7.923], [2.34, 9.398, 15.494], [5.799, 8.831, 5.768], [5.988, 9.828, 11.496], [2.869, 7.014, 5.741], [2.463, 0.271, 11.311], [7.788, 0.97, 8.818], [6.238, 1.427, 8.607], [0.658, 9.84, 6.191], [8.898, 5.577, 9.684], [2.009, 0.063, 5.637], [0.619, 4.666, 11.081], [0.725, 9.852, 7.8], [7.986, 0.632, 10.372], [7.832, 0.717, 12.95], [3.978, 0.544, 7.424], [3.627, 3.347, 6.049], [9.018, 7.128, 10.343], [0.036, 9.979, 11.496], [5.976, 8.555, 7.361], [4.214, 4.76, 5.45], [7.401, 4.099, 7.56], [7.655, 7.953, 10.683], [9.745, 6.964, 11.76], [3.956, 1.746, 9.702], [6.374, 3.539, 11.52], [1.343, 4.088, 9.761], [6.927, 0.622, 11.621], [2.938, 5.232, 12.81], [0.756, 8.421, 8.711], [7.284, 4.089, 12.739], [4.566, 9.791, 5.285], [4.319, 6.324, 5.945], [1.43, 2.427, 9.859], [2.898, 4.609, 10.082], [6.868, 4.408, 23.266], [9.456, 2.654, 24.365], [4.205, 9.657, 24.358], [2.405, 4.436, 18.968], [9.458, 9.654, 24.362], [8.309, 0.908, 24.79], [5.459, 6.155, 22.782], [2.737, 6.157, 22.977], [1.622, 4.408, 23.269], [5.392, 6.273, 20.656], [3.13, 7.362, 17.057], [0.055, 2.829, 20.704], [9.455, 6.153, 24.364], [5.499, 4.41, 24.741], [9.428, 7.95, 20.814], [7.598, 6.472, 14.913], [0.249, 7.91, 24.731], [3.603, 2.973, 19.782], [9.096, 6.164, 19.095], [1.622, 7.908, 23.261], [4.149, 0.616, 20.291], [8.307, 4.408, 24.793], [2.269, 6.652, 15.008], [0.248, 4.403, 24.739], [1.197, 6.057, 19.052], [1.07, 0.975, 21.046], [0.242, 9.55, 20.624], [2.515, 1.15, 19.149], [1.716, 9.724, 19.204], [6.871, 7.902, 23.263], [9.217, 9.948, 19.291], [2.734, 2.66, 22.981], [6.661, 0.916, 21.091], [6.501, 2.661, 19.019], [6.634, 6.188, 19.099], [0.21, 2.65, 22.783], [5.34, 2.529, 20.617], [7.989, 6.153, 22.971], [6.721, 7.891, 21.135], [5.456, 2.666, 22.781], [6.872, 0.907, 23.263], [2.734, 9.658, 22.969], [8.006, 7.914, 19.324], [5.498, 0.909, 24.73], [7.681, 0.894, 18.973], [5.441, 9.644, 20.703], [8.308, 7.9, 24.79], [1.366, 4.421, 21.082], [7.984, 2.659, 22.976], [3.058, 7.911, 24.788], [8.983, 2.317, 19.59], [4.205, 2.659, 24.367], [1.392, 7.863, 21.115], [1.619, 0.907, 23.263], [0.521, 0.746, 17.049], [3.058, 0.906, 24.788], [8.246, 7.988, 17.348], [0.207, 9.658, 22.777], [5.499, 7.908, 24.734], [2.005, 0.794, 15.85], [7.938, 4.388, 19.235], [3.058, 4.411, 24.798], [4.207, 6.158, 24.367], [10.45, 6.15, 20.643], [5.458, 9.653, 22.774], [3.228, 1.268, 17.35], [7.9, 0.762, 17.068], [6.314, 4.376, 21.042], [0.214, 6.153, 22.784], [3.825, 5.703, 19.606], [0.248, 0.902, 24.737], [7.981, 9.655, 22.981], [0.462, 7.84, 16.624], [9.514, 9.652, 16.697], [7.505, 0.966, 15.013], [4.268, 8.063, 20.532], [6.583, 9.581, 19.089], [1.112, 6.373, 12.801], [9.243, 6.104, 16.266], [2.713, 4.71, 16.993], [8.534, 4.273, 17.375], [1.194, 1.657, 14.282], [9.799, 2.598, 16.859], [8.742, 7.963, 13.577], [1.176, 2.756, 18.989], [1.876, 8.385, 12.545], [5.035, 4.429, 11.731], [9.309, 4.227, 12.054], [10.036, 0.643, 13.09], [0.536, 3.596, 14.444], [2.63, 7.698, 19.229], [5.746, 7.369, 12.385], [4.754, 5.702, 15.533], [6.261, 6.84, 16.806], [9.263, 4.449, 20.861], [5.987, 5.755, 13.656]]}, "structure_after_r2SCAN": {"cell_angstrom": [10.5, 10.5, 30.0], "elements": "Si O Si O O Si Si O Si O O O O Si O Si O O O O Si O Si O O Si Si Si O O O O Si O O Si O O O Si O O O Si O Si O O O O O O O Si Si O O O O O O O Si Si Si O Si O O Si O O Hf Hf Hf Hf Hf O O O Hf Hf O Hf Hf O O O O O O Hf O O O O O O Hf Hf O Hf O O O O O O Hf O O O Hf O Hf O Hf Hf O O O O O Hf O Hf O O O O O Hf Hf O Hf Hf O O O O O O O O O Y Ag O O Y Y O O O Ag Ag O O O Ag Y Ag Y O O Ag O Y", "tags": "111100101001000000000101111000010101001010100010101100110001111111110011222122222111221121121212111112121112121222121121221212121221122121112122111111111111111111111111", "positions_angstrom": [[7.568, 4.948, 8.979], [3.107, 2.771, 11.898], [1.501, 9.444, 11.376], [10.162, 10.379, 14.646], [0.617, 8.298, 5.694], [5.634, 7.336, 8.374], [3.424, 4.342, 11.6], [6.863, 6.361, 8.824], [3.251, 6.143, 15.918], [8.092, 10.269, 7.77], [0.619, 5.64, 5.829], [5.105, 7.952, 9.764], [3.835, 1.949, 5.203], [0.667, 4.243, 6.659], [4.625, 6.351, 7.548], [8.202, 0.136, 6.175], [4.425, 3.103, 7.445], [7.179, 9.641, 5.364], [0.771, 4.534, 8.258], [8.822, 2.155, 8.404], [4.677, 1.736, 8.283], [6.988, 3.884, 10.054], [8.435, 2.931, 7.037], [1.719, 8.695, 9.94], [10.306, 5.777, 14.55], [1.889, 8.185, 15.741], [2.69, 1.769, 10.69], [1.352, 7.004, 6.29], [7.817, 1.752, 6.052], [5.42, 7.312, 5.202], [9.778, 3.491, 6.337], [9.752, 8.068, 9.213], [3.579, 0.453, 5.846], [6.079, 2.006, 11.659], [2.006, 3.444, 6.227], [6.044, 8.277, 11.064], [9.753, 10.49, 5.695], [1.272, 7.04, 7.923], [2.403, 9.59, 15.234], [5.799, 8.831, 5.768], [5.886, 9.883, 11.352], [2.869, 7.014, 5.741], [2.385, 0.336, 11.335], [7.788, 0.97, 8.818], [6.238, 1.427, 8.607], [0.658, 9.84, 6.191], [8.89, 5.613, 9.695], [2.009, 0.063, 5.637], [0.615, 4.722, 11.058], [0.725, 9.852, 7.8], [8.008, 0.67, 10.382], [7.812, 0.497, 12.893], [3.978, 0.544, 7.424], [3.627, 3.347, 6.049], [8.98, 7.18, 10.333], [-0.021, 9.975, 11.542], [5.976, 8.555, 7.361], [4.214, 4.76, 5.45], [7.401, 4.099, 7.56], [7.598, 7.99, 10.665], [9.711, 7.038, 11.754], [3.958, 1.737, 9.704], [6.394, 3.578, 11.517], [1.352, 4.125, 9.751], [6.885, 0.606, 11.568], [2.939, 5.278, 12.775], [0.743, 8.425, 8.702], [7.3, 4.141, 12.74], [4.566, 9.791, 5.285], [4.319, 6.324, 5.945], [1.419, 2.466, 9.903], [2.906, 4.633, 10.058], [6.327, 4.619, 22.932], [8.915, 2.866, 24.031], [3.664, 9.868, 24.023], [1.977, 4.641, 18.614], [8.917, 9.865, 24.028], [7.768, 1.119, 24.456], [4.918, 6.367, 22.448], [2.196, 6.368, 22.643], [1.081, 4.619, 22.934], [4.913, 6.485, 20.323], [3.07, 7.579, 16.862], [-0.412, 3.04, 20.357], [8.914, 6.364, 24.03], [4.958, 4.622, 24.407], [8.952, 8.147, 20.448], [7.594, 6.857, 14.66], [-0.292, 8.121, 24.397], [3.092, 3.128, 19.387], [8.639, 6.352, 18.727], [1.081, 8.119, 22.927], [3.683, 0.796, 19.8], [7.766, 4.619, 24.458], [2.229, 6.864, 14.818], [-0.293, 4.614, 24.404], [0.702, 6.221, 18.666], [0.552, 1.194, 20.742], [-0.205, 9.773, 20.311], [1.979, 1.365, 18.575], [1.256, 9.908, 18.922], [6.33, 8.114, 22.928], [8.799, 10.246, 19.033], [2.194, 2.871, 22.647], [6.149, 1.123, 20.769], [6.005, 2.846, 18.675], [6.178, 6.404, 18.791], [-0.331, 2.861, 22.448], [4.816, 2.712, 20.242], [7.448, 6.365, 22.637], [6.232, 8.113, 20.824], [4.915, 2.877, 22.447], [6.331, 1.119, 22.929], [2.194, 9.869, 22.635], [7.521, 8.085, 19.01], [4.957, 1.12, 24.396], [7.223, 1.102, 18.678], [4.936, 9.864, 20.331], [7.768, 8.111, 24.456], [0.871, 4.643, 20.778], [7.443, 2.87, 22.642], [2.517, 8.122, 24.454], [8.476, 2.551, 19.305], [3.664, 2.87, 24.033], [0.902, 8.034, 20.793], [1.078, 1.118, 22.929], [0.339, 1.022, 17.032], [2.517, 1.117, 24.454], [8.026, 8.296, 17.091], [-0.334, 9.87, 22.443], [4.958, 8.119, 24.4], [1.527, 0.856, 15.427], [7.443, 4.579, 18.898], [2.517, 4.622, 24.464], [3.666, 6.369, 24.033], [9.979, 6.343, 20.292], [4.917, 9.864, 22.44], [2.833, 1.463, 16.862], [7.667, 0.971, 16.823], [5.804, 4.566, 20.716], [-0.327, 6.364, 22.45], [3.283, 5.887, 19.441], [-0.292, 1.114, 24.402], [7.44, 9.866, 22.646], [0.457, 8.173, 16.482], [9.386, 9.932, 16.618], [7.284, 1.026, 14.818], [3.799, 8.274, 20.136], [6.151, 9.772, 18.746], [1.114, 6.44, 12.729], [9.028, 6.325, 16.179], [2.571, 4.936, 16.742], [8.073, 4.461, 17.061], [1.151, 2.033, 13.888], [9.462, 2.849, 16.531], [8.975, 8.389, 13.575], [0.668, 3.043, 18.633], [1.87, 8.434, 12.543], [5.066, 4.491, 11.684], [9.292, 4.339, 12.012], [9.992, 1.021, 12.78], [0.456, 3.877, 14.384], [2.12, 7.891, 18.872], [5.627, 7.46, 12.352], [4.738, 5.951, 15.427], [6.0, 7.869, 16.071], [8.782, 4.671, 20.52], [5.995, 5.862, 13.593]]}, "run_times": ["melt and quench of 2 cells with the learned potential PET-MAD, 64 runs (168 atoms): 2,908 to 5,626 s each on 4 vCPUs (AMD EPYC, Intel Xeon).", "r²SCAN relaxation, 120 runs (168 atoms): 112 to 866 s each on 16 vCPUs (AMD EPYC, Intel Xeon).", "HSE06 single point, 4 runs (168 atoms): 666 to 1,757 s each on 16 vCPUs (AMD EPYC, Intel Xeon)."]}